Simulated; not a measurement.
{"formula": "Ca2MgPd2", "space_group": "C2/c", "property": "orbital make-up of the electronic states", "method": {"name": "r²SCAN, with Löwdin's projections of the states", "program": "our DFT code", "known_error": "In our tests on 61 crystals, our DFT code and VASP agreed within 0.05 eV on a centre and 1 point on a share nine times in ten, but another choice of orbitals often changes a share by 10 to 60% of itself, and typically moves a centre by 0.1 eV, or by 0.3 for an early metal's d and 0.7 for a metal's p."}, "notes": ["Our DFT code projects the states on free atoms' orbitals, made orthogonal by Löwdin's method, and our own script averages over energy, so counts and shares are approximate.", "A shell's centre is the mean energy of the middle 80% of its filled states, over all its element's atoms, and its marks are the means around their 10% and 90% points. Its count includes its share of the bonds, so a formally empty shell has one too.", "Energies are from the Fermi level, and states are counted down to −12 eV. A shell may have gaps between its marks, so its centre is a mean and needn't be a level. Weight in a distant band can pull a mark far out, and the centre too.", "Densities of states are of both spins, and are converged to about 5%, except beside narrow peaks and in dips. Those at the Fermi level are averaged over about 0.1 eV, so beside a steep edge they take in its tail.", "The empty d shell of Ca is projected on for the shares, and not for the counts.", "The d shell of Ca is wide enough to take in part of the neighbours' states, so its weight at the Fermi level can be too high."], "caution": "Some of these results are doubtful; see the notes after them.", "structure": {"cell": {"a": 10.21, "b": 5.753, "c": 8.004, "beta": 103.75}, "sites": [["Ca", "8f", 0.1496, 0.1396, 0.1484], ["Mg", "4e", 0, 0.6228, 0.25], ["Pd", "8f", 0.1338, 0.361, 0.5051]], "relaxed_in": "r²SCAN", "starting_structure": "a calculated one from the Alexandria database"}, "values": {"filled_shells": {"Pd 4d": {"electrons_per_atom": 9.7, "centre_eV": -3.02, "lower_mark_eV": -3.8, "upper_mark_eV": -2.2}}, "states_at_the_fermi_level_per_eV_per_atom": 0.43, "mean_states_per_eV_per_atom_in_ranges_from_the_fermi_level": {"−1.5 to 0 eV": 0.35, "−0.3 to 0 eV": 0.4, "0 to 0.3 eV": 0.41, "0 to 1.5 eV": 0.56}, "shares_at_the_fermi_level_percent": {"Ca 3d": 33, "Pd 4d": 10, "the rest": 58}, "states_at_the_fermi_level_per_eV_per_atom_of_its_element": {"Ca 3d": 0.35, "Pd 4d": 0.1}}, "ground_state": {"method": "r²SCAN", "program": "our DFT code", "energy_above_hull_meV_per_atom": 9, "magnetic_order": "none"}, "notes_on_the_results": {"notes": ["Within 1.5 eV of the Fermi level the density of states, per eV and atom and averaged over about 0.1 eV, is highest (0.80) at +1.20 eV. Within 1.5 eV of the Fermi level it is lowest (0.28) at −1.40 eV.", "The rest of the states lies in shells that aren't named, such as most elements' outer s, or in no orbital, as between the atoms. At the Fermi level it is so large that the named shells are a poor description. Most metals' empty p shells aren't projected on, so their neighbours' counts and shares take in part of that weight.", "The remaining notes are on the crystal's structure and ground state.", "The crystal lies 9 meV per atom above another structure of this formula, one from the Materials Project in space group Immm."]}, "run_times": {"this_property": ["Our DFT code, r²SCAN single point with density of states, 2 runs (10 atoms, 245 k-points, 1,521-point k-mesh for the density of states): 28 to 39 s each on 16 vCPUs (AMD EPYC).", "Of these, the runs added for the analysis of the shells (methods run: r²SCAN) used 10 vCPU-minutes.", "Of these, the runs added for the analysis of the Fermi level (methods run: r²SCAN) used 7.5 vCPU-minutes.", "A calculation may also rest on runs that weren't added for it."]}}